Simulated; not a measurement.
{"formula": "NaMnF3", "space_group": "R3c", "property": "effective masses", "method": {"name": "r²SCAN+U without spin–orbit coupling or phonons, as the bare bands' conductivity masses, averaged over each edge's carriers at 300 K", "program": "The DFT code and BoltzTraP2 26.3.1"}, "notes": ["A carrier's mass is the harmonic mean over directions.", "The distance to the next band is the least at one k-point, among the states within 0.1 eV of the edge.", "The moments are held in their order, which a real crystal may have lost at 300 K. Another order, even of nearly the same energy, can halve or double a heavy mass.", "These masses can depend strongly on the U, and with the same U two codes differed by a quarter in one of our tests. Real carriers in such a crystal may hop as small polarons, which are left out.", "Coordinates of k are in the reciprocal axes of the conventional cell.", "The remaining notes are on the crystal's structure and ground state.", "In our tests on five chlorides and bromides, the gap in r²SCAN with a U was up to 1.5 eV too narrow. We have tested no fluoride, whose gap may be several eV too narrow.", "r²SCAN+U can choose the wrong magnetic order, or give one to a crystal that really has none."], "caution": "Some of these results are doubtful; see the notes after them.", "values": {"electron_mass_mₑ": 0.56, "electron_density_of_states_mass_mₑ": 0.55, "effective_density_of_conduction_states_at_300_K_per_cm3": 1e+19, "conduction_bottom_at": "Γ", "distance_to_the_next_conduction_band_of_its_spin_eV": 1.86, "hole_mass_mₑ": 34, "hole_masses_by_direction_mₑ": {"in the ab plane": 37, "along c": 29}, "hole_density_of_states_mass_mₑ": 35, "effective_density_of_valence_states_at_300_K_per_cm3": 5.2e+21, "valence_top_at": "zone-boundary point k = (0.5, 0, 0.5)", "distance_to_the_next_valence_band_of_its_spin_eV": 0.0}, "structure": {"cell": {"a": 5.587, "c": 14.459}, "sites": [["Na", "6a", 0, 0, 0], ["Mn", "6a", 0, 0, 0.2147], ["F", "18b", 0.0593, 0.353, 0.2852]], "relaxed_in": "r²SCAN+U (U = 1.7 eV on Mn)", "starting_structure": "a calculated one from the Open Quantum Materials Database"}, "ground_state": {"method": "r²SCAN+U", "program": "dft", "energy_above_hull_meV_per_atom": 0, "magnetic_order": "antiferromagnetic"}, "notes_on_the_results": {"on_the_method": {"known_error": "We have no test on magnets or on bands as narrow as its holes', whose masses depend strongly on the functional and the U, and whose real carriers often hop as small polarons."}}, "run_times": {"this_property": ["r²SCAN+U single point with band energies, 5 runs (10 atoms, 7×7×7 k-mesh, spin-polarised): from 17 s (bands at 74 k-points) to 32 s (bands at 320 k-points) on 16 vCPUs (Intel Xeon), summing to 1.9 min.", "BoltzTraP2, band interpolation and Boltzmann transport (10 atoms, 6 bands, 352 irreducible k-points): 9 s on 4 vCPUs (AMD EPYC).", "Together these used 31 vCPU-minutes."]}}